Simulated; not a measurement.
{"formula": "Tl3AcOs2O9", "space_group": "P-3m1", "property": "orbital make-up of the electronic states", "method": {"name": "r²SCAN, with Löwdin's projections of the states", "program": "our DFT code", "known_error": "In our tests on 61 crystals, our DFT code and VASP agreed within 0.05 eV on a centre and 1 point on a share nine times in ten, but another choice of orbitals often changes a share by 10 to 60% of itself, and typically moves a centre by 0.1 eV, or by 0.3 for an early metal's d and 0.7 for a metal's p."}, "notes": ["Our DFT code projects the states on free atoms' orbitals, made orthogonal by Löwdin's method, and our own script averages over energy, so counts and shares are approximate.", "A shell's centre is the mean energy of the middle 80% of its filled states, over all its element's atoms, and its marks are the means around their 10% and 90% points. Its count includes its share of the bonds, so a formally empty shell has one too.", "What a shell has below the lowest energy that is counted, as in the 2s bands of N, O and F, is left out, so its count can be short.", "Energies are from the Fermi level, and states are counted down to −12 eV, or −17 for Tl 6s. A shell may have gaps between its marks, so its centre is a mean and needn't be a level. Weight in a distant band can pull a mark far out, and the centre too.", "Densities of states are of both spins, and are converged to about 5%, except beside narrow peaks and in dips. Those at the Fermi level are averaged over about 0.1 eV, so beside a steep edge they take in its tail.", "The rest of the states lies in shells that aren't named, such as most elements' outer s, or in no orbital, as between the atoms. Most metals' empty p shells aren't projected on, so their neighbours' counts and shares take in part of that weight.", "The d shell of Ac is wide enough to take in part of the neighbours' states, so its weight in the filled states and at the Fermi level can be too high.", "The f shell of Ac is empty in the free atom, so its count is mixed in from other states, and its weight in the filled states and at the Fermi level depends much on the projection.", "These states are calculated without spin–orbit coupling, which would split Os 5d and Tl 6p.", "The remaining notes are on the crystal's structure and ground state.", "Without a U, r²SCAN can turn an insulating oxide or halide with moments into a metal.", "The magnetic orders were compared without spin–orbit coupling, which is strong on Os, and can change which is lowest.", "r²SCAN can give a metal moments that are too large, or that the real one lacks, and can choose the wrong order."], "caution": "The crystal's structure or ground state is in some doubt; see the notes after the results.", "structure": {"cell": {"a": 5.832, "c": 7.589}, "sites": [["Tl", "1a", 0, 0, 0], ["Tl", "2d", "1/3", "2/3", 0.3051], ["Ac", "1b", 0, 0, 0.5], ["Os", "2d", "1/3", "2/3", 0.8545], ["O", "3e", 0.5, 0, 0], ["O", "6i", 0.1826, 0.8174, 0.7155]], "relaxed_in": "r²SCAN", "starting_structure": "a calculated one from the Alexandria database"}, "values": {"filled_shells": {"Tl 6s": {"electrons_per_atom": 1.7, "centre_eV": -4.1, "lower_mark_eV": -7.2, "upper_mark_eV": -1.3}, "Tl 6p": {"electrons_per_atom": 0.5, "centre_eV": -3.93, "lower_mark_eV": -6.8, "upper_mark_eV": -1.0}, "Ac 6d": {"electrons_per_atom": 1.3, "centre_eV": -4.78, "lower_mark_eV": -7.5, "upper_mark_eV": -1.8}, "Ac 5f": {"electrons_per_atom": 0.6, "centre_eV": -3.86, "lower_mark_eV": -6.9, "upper_mark_eV": -1.3}, "Os 5d": {"electrons_per_atom": 5.1, "centre_eV": -5.28, "lower_mark_eV": -7.7, "upper_mark_eV": -0.5}, "O 2p": {"electrons_per_atom": 4.7, "centre_eV": -3.95, "lower_mark_eV": -7.2, "upper_mark_eV": -1.8}}, "states_at_the_fermi_level_per_eV_per_atom": 0.42, "mean_states_per_eV_per_atom_in_ranges_from_the_fermi_level": {"−1.5 to 0 eV": 0.24, "−0.3 to 0 eV": 0.27, "0 to 0.3 eV": 0.4, "0 to 1.5 eV": 0.36}, "shares_at_the_fermi_level_percent": {"Os 5d": 48, "O 2p": 42, "Tl 6p": 5, "Tl 6s": 2, "Ac 6d": 1, "Ac 5f": 1, "the rest": 2}, "states_at_the_fermi_level_per_eV_per_atom_of_its_element": {"Tl 6s": 0.042, "Tl 6p": 0.096, "Ac 6d": 0.084, "Ac 5f": 0.069, "Os 5d": 1.49, "O 2p": 0.29}}, "ground_state": {"method": "r²SCAN", "program": "our DFT code", "energy_above_hull_meV_per_atom": 85, "magnetic_order": "antiferromagnetic"}, "notes_on_the_results": {"notes": ["Within 1.5 eV of the Fermi level the density of states, per eV and atom and averaged over about 0.1 eV, is highest (0.58) at +1.00 eV. It stays above half of that from +0.48 to +1.28 eV. Within 1.5 eV of the Fermi level it is lowest (0.006) at the upper end of that range.", "The remaining notes are on the crystal's structure and ground state.", "In its magnetic order, a distortion shifts atoms by up to 0.01 Å, which is averaged out in the structure that is given."]}, "run_times": {"this_property": ["Our DFT code, r²SCAN single point with density of states (30 atoms, 120 k-points, 693-point k-mesh for the density of states, spin-polarised): 6.0 min on 16 vCPUs (Intel Xeon)."]}}